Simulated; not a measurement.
{"series": "added O (1 for each (1×1) cell), on H-ended (111) faces of the class: group IV", "what_changes": "the material, and with it the slab's cell and thickness", "about": "These values are gathered from the members' own records, and the series may have further members that aren't given here. A pair of members is compared in the methods that have both. The methods disagree on it if two put it in opposite orders, each by more than any stated margin, and it's otherwise too close to tell if one is within that margin. Signs are counted likewise. A percentage is null where the mean size is within the margin. Agreement between methods doesn't show that they're right.", "quantities": [{"quantity": "the mean energy of 1/2 O₂(g) → O(surface), in eV", "methods_and_checks": ["r²SCAN+rVV10, on the lowest structures that a search on learned potentials and DFT's relaxations found. A mean or a change counts from the starting surface. RPBE, rev-vdW-DF2 and HSE06 are single points on the r²SCAN+rVV10 structures and lattice, and of those only rev-vdW-DF2 has dispersion. The cell keeps the untreated lattice, so a modified layer can be strained. Energies have no zero-point, thermal or spin–orbit terms, and none is a barrier. Against measurements, r²SCAN+rVV10 overbound atoms on metals by a mean 12% of their bonds (28% for halogens), where RPBE erred by 5%, and its shifts of levels were off by 38%. Both missed our marks. No binding energy was checked on a semiconductor."], "members": [{"member": "Ge(111), with one H on each top Ge atom, at 7.2 per nm²", "note": "The added atoms lie on the surface, and break none of its back bonds.", "r²SCAN+rVV10": -2.58, "RPBE": -2.3, "rev-vdW-DF2": -2.54, "HSE06": -2.5}, {"member": "diamond(111), with one H on each top C atom, at 18.3 per nm²", "note": "The added atoms lie on the surface, and break none of its back bonds.", "r²SCAN+rVV10": -1.51, "RPBE": -0.92, "rev-vdW-DF2": -1.47, "HSE06": -1.36}], "agreement": {"margin": 0.03, "all methods": {"on_each_member's_sign": {"agree": 2, "disagree": 0}, "on_each_pair's_order": {"agree": 1, "disagree": 0}}, "RPBE against r²SCAN+rVV10": {"on_each_member's_sign": {"agree": 2, "disagree": 0}, "on_each_pair's_order": {"agree": 1, "disagree": 0}, "mean_difference": 0.435, "mean_absolute_difference_as_percent_of_the_mean_size": 21.3, "mean_absolute_difference_in_changes_between_members_as_percent_of_their_mean_size": 29.0}, "rev-vdW-DF2 against r²SCAN+rVV10": {"on_each_member's_sign": {"agree": 2, "disagree": 0}, "on_each_pair's_order": {"agree": 1, "disagree": 0}, "mean_difference": 0.04, "mean_absolute_difference_as_percent_of_the_mean_size": 2.0, "mean_absolute_difference_in_changes_between_members_as_percent_of_their_mean_size": 0.0}, "HSE06 against r²SCAN+rVV10": {"on_each_member's_sign": {"agree": 2, "disagree": 0}, "on_each_pair's_order": {"agree": 1, "disagree": 0}, "mean_difference": 0.115, "mean_absolute_difference_as_percent_of_the_mean_size": 5.6, "mean_absolute_difference_in_changes_between_members_as_percent_of_their_mean_size": 6.5}}}, {"quantity": "the rise of the vacuum level over the slab's inside, in eV", "methods_and_checks": ["r²SCAN+rVV10, on the lowest structures that a search on learned potentials and DFT's relaxations found. A mean or a change counts from the starting surface. RPBE, rev-vdW-DF2 and HSE06 are single points on the r²SCAN+rVV10 structures and lattice, and of those only rev-vdW-DF2 has dispersion. The cell keeps the untreated lattice, so a modified layer can be strained. Energies have no zero-point, thermal or spin–orbit terms, and none is a barrier. Against measurements, r²SCAN+rVV10 overbound atoms on metals by a mean 12% of their bonds (28% for halogens), where RPBE erred by 5%, and its shifts of levels were off by 38%. Both missed our marks. No binding energy was checked on a semiconductor."], "members": [{"member": "Ge(111), with one H on each top Ge atom, at 7.2 per nm²", "r²SCAN+rVV10": 0.51, "RPBE": 0.43, "rev-vdW-DF2": 0.47, "HSE06": 0.61}, {"member": "diamond(111), with one H on each top C atom, at 18.3 per nm²", "r²SCAN+rVV10": 1.95, "RPBE": 1.85, "rev-vdW-DF2": 1.87, "HSE06": 2.13}], "agreement": {"margin": 0.03, "all methods": {"on_each_member's_sign": {"agree": 2, "disagree": 0}, "on_each_pair's_order": {"agree": 1, "disagree": 0}}, "RPBE against r²SCAN+rVV10": {"on_each_member's_sign": {"agree": 2, "disagree": 0}, "on_each_pair's_order": {"agree": 1, "disagree": 0}, "mean_difference": -0.09, "mean_absolute_difference_as_percent_of_the_mean_size": 7.3, "mean_absolute_difference_in_changes_between_members_as_percent_of_their_mean_size": 1.4}, "rev-vdW-DF2 against r²SCAN+rVV10": {"on_each_member's_sign": {"agree": 2, "disagree": 0}, "on_each_pair's_order": {"agree": 1, "disagree": 0}, "mean_difference": -0.06, "mean_absolute_difference_as_percent_of_the_mean_size": 4.9, "mean_absolute_difference_in_changes_between_members_as_percent_of_their_mean_size": 2.8}, "HSE06 against r²SCAN+rVV10": {"on_each_member's_sign": {"agree": 2, "disagree": 0}, "on_each_pair's_order": {"agree": 1, "disagree": 0}, "mean_difference": 0.14, "mean_absolute_difference_as_percent_of_the_mean_size": 11.4, "mean_absolute_difference_in_changes_between_members_as_percent_of_their_mean_size": 5.6}}}]}